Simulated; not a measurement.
{"material": "amorphous SiO₂/largely crystalline HfO₂ with an oxide layer of 75% Zr and 25% Sc", "family": "dipole layers between amorphous silica and largely crystalline hafnia", "design": {"dopant": "Zr", "codopant": "Sc", "share": 25}, "added_cations_1e14_per_cm2": {"Sc": 1.81, "Zr": 5.44}, "method": "Learned potentials made this structure. NEP89 quenched the two films, and PET-MAD relaxed them, and then, with every mass set to 25 u, melted the middle of the stack at 5000 K, held it at 3200 K for 4.5 ps, cooled it to 1400 K in 9 ps and then to 100 K, and relaxed it. r²SCAN at 500 eV (PAW, Γ point, dipole correction) then relaxed it for up to 12 steps, towards 0.12 eV/Å. Atoms tagged 0 stayed where the potentials put them, and those tagged 2 moved as one body. The undoped stacks' and crystalline oxides' values were calculated beforehand in the DFT code, with the same PAW files. A threshold shift is the vacuum step of a blank, which is the same stack with a layer of HfO₂, less this stack's.", "check_against_measurements": "This method missed its check: for six elements, differences between mean shifts were 0.32 V off, where 0.25 was allowed and predicting no change gives 0.44. That supports a large change's direction, and not its size. The other quantities are unchecked. Measured with Sc alone, in other stacks: −0.05 V for a whole film of its oxide, with fixed charge taken out (Adachi et al., ECS Transactions 11(4), 157, 2007). No measured shift was compared for Zr.", "limits": "There is no silicon channel, gate metal or fixed charge, and the layer was put at the interface by hand. The potentials have no explicit long-range electrostatics. PET-MAD's energies favour large dipoles more than r²SCAN's do, so it probably exaggerates differences between layers. The slab's free faces can set its gap. The melt's height is fixed by an assumed volume for each oxide, which the added thickness mostly repeats.", "note": "This is one small glass. Its step scatters from glass to glass by 0.6 to 1.2 V, depending on the layer, so only the mean of many is a prediction. A state's shares are as the DFT code divides it among the atoms, and another division would give other shares.", "zero_of_the_shifts": "The blank only adds HfO₂ to HfO₂, which should shift nothing, yet its vacuum step lies 0.26 ± 0.05 V from that of the stack with no layer, for an unknown cause. So the zero of these shifts is unsure by about that much, and those from the blank were mostly more negative than the measured ones. This layer's mean shift is negative from the blank and positive from the stack with no layer, so the calculation doesn't show which way it moves a threshold.", "threshold_shift_of_all_cells_V": {"mean": -0.095, "standard_error": 0.066, "cells": 127, "mean_from_the_stack_with_no_layer": 0.167}, "r2SCAN": {"vacuum_step_hafnia_less_silica_eV": -1.749, "slab_gap_eV": 3.572, "highest_filled_state_shares": {"O": 0.95, "Si": 0.0, "Hf": 0.05, "Zr": 0.0, "Sc": 0.0}, "lowest_empty_state_shares": {"O": 0.32, "Si": 0.02, "Hf": 0.02, "Zr": 0.64, "Sc": 0.0}, "threshold_shift_V": 0.383, "largest_force_left_eV_per_angstrom": 0.1, "dopants": {"Sc": {"effective_coordination_number": 4.6, "oxygen_bond_angstrom": 2.053, "share_of_its_oxygens_on_Si": 0.7, "share_of_its_oxygens_on_Hf": 0.5}, "Zr": {"effective_coordination_number": 5.06, "oxygen_bond_angstrom": 2.064, "share_of_its_oxygens_on_Si": 0.52, "share_of_its_oxygens_on_Hf": 0.48}}, "Si_O_Si_bridges": 36, "oxygens_on_one_Si": 24, "O_O_bonds": 0}, "structure_from_the_learned_potentials": {"cell_angstrom": [10.5, 10.5, 29.0], "elements": "O O O O O Si Si O Si Si Si Si O O O O O O Si O O O Si O Si Si O Si Si O O O O O O Si O O O O Si O O O O Si Si Si O O O Si Si Si O O O O O O O Si O O O Si O O Si Si O O Hf O O O Hf Hf O O O O Hf O O Hf O O Hf O Hf O O O Hf O O O O O Hf Hf O O O O O O O Hf O O O O O O O Hf Hf Hf Hf O O O O O Hf O O Hf Hf O O Hf Hf O O Hf Hf O Hf Hf O O O Zr O O O Zr Sc Zr Sc O Zr O O O O O O O Zr O Zr O O", "tags": "00011101110100101100001110110011101000110001010010101100001001111000111112211211212111211122221112222112222221121112112221112222221211211211122111111111111111111111111", "positions_angstrom": [[0.65, 7.372, 8.574], [7.923, 1.244, 8.803], [8.606, 9.774, 5.79], [4.649, 6.22, 13.173], [3.96, 4.186, 10.705], [7.894, 6.778, 9.971], [7.054, 9.508, 6.232], [6.802, 7.401, 10.997], [7.958, 2.829, 9.14], [6.828, 8.367, 12.317], [3.577, 5.791, 7.164], [2.546, 1.277, 12.748], [9.646, 9.429, 8.097], [1.666, 3.479, 5.238], [9.088, 7.859, 10.07], [0.365, 2.667, 7.336], [1.922, 5.331, 13.565], [10.238, 4.198, 12.305], [6.63, 6.561, 6.968], [2.725, 1.775, 6.859], [2.504, 6.864, 6.565], [7.392, 6.573, 8.412], [1.611, 1.314, 16.78], [10.468, 0.904, 11.213], [8.307, 4.794, 16.659], [6.426, 0.661, 8.54], [5.538, 0.728, 9.877], [8.893, 4.065, 11.419], [10.016, 9.482, 6.529], [9.395, 3.806, 5.465], [9.167, 3.068, 10.191], [8.426, 5.446, 10.717], [9.232, 1.197, 13.891], [0.58, 0.2, 6.346], [1.996, 2.812, 17.394], [1.262, 1.297, 7.349], [8.175, 3.65, 7.778], [7.003, 2.709, 5.538], [6.595, 3.305, 9.862], [3.645, 6.867, 10.822], [0.353, 3.848, 6.189], [1.536, 0.612, 8.777], [5.041, 6.431, 7.256], [7.839, 3.498, 12.51], [3.737, 4.37, 6.419], [4.108, 7.445, 12.252], [5.783, 1.675, 5.848], [3.136, 2.977, 5.854], [5.259, 2.929, 12.752], [4.432, 2.27, 5.121], [2.37, 8.167, 15.795], [7.929, 3.869, 6.191], [3.092, 5.42, 10.202], [1.211, 0.358, 10.344], [6.676, 9.743, 7.805], [6.801, 7.912, 6.063], [5.627, 1.62, 7.482], [6.175, 0.134, 5.406], [5.182, 8.671, 12.357], [0.434, 5.36, 6.806], [0.163, 8.031, 6.112], [10.303, 8.521, 9.282], [0.814, 9.249, 10.345], [6.896, 1.397, 20.161], [5.026, 9.846, 15.344], [0.928, 6.899, 7.019], [2.892, 5.455, 8.596], [7.207, 5.324, 6.081], [6.666, 3.227, 13.539], [0.881, 5.305, 12.235], [1.598, 5.248, 10.817], [2.557, 0.903, 11.136], [8.802, 1.645, 15.803], [1.529, 0.129, 21.866], [10.274, 8.234, 23.877], [4.584, 6.17, 17.97], [3.132, 7.63, 17.659], [3.277, 1.545, 22.35], [4.0, 5.656, 15.549], [9.922, 9.283, 19.728], [6.778, 0.175, 23.821], [9.439, 7.977, 17.161], [10.275, 6.794, 22.353], [4.8, 3.694, 18.527], [3.934, 3.195, 15.487], [8.761, 4.801, 19.932], [5.025, 7.908, 22.063], [7.481, 9.36, 18.815], [1.546, 2.528, 19.446], [0.206, 1.215, 16.07], [5.026, 9.382, 23.451], [8.537, 5.38, 21.867], [3.276, 0.176, 23.823], [8.523, 7.906, 22.065], [3.827, 4.264, 13.76], [2.82, 1.242, 20.229], [9.244, 3.627, 16.066], [6.772, 8.234, 23.879], [5.026, 2.66, 22.059], [6.777, 5.424, 23.822], [5.026, 4.131, 23.45], [3.485, 4.416, 17.175], [6.883, 2.092, 14.684], [10.279, 5.425, 23.826], [3.276, 5.426, 23.824], [3.277, 8.236, 23.877], [8.537, 0.128, 21.867], [1.528, 5.378, 21.867], [10.278, 0.174, 23.824], [8.742, 7.752, 18.95], [10.404, 1.314, 20.221], [8.526, 2.657, 22.064], [3.409, 6.502, 20.264], [5.654, 1.207, 17.189], [1.981, 5.803, 17.677], [1.525, 7.907, 22.066], [10.178, 8.614, 14.311], [1.558, 5.775, 19.694], [3.274, 6.796, 22.352], [6.774, 6.795, 22.353], [1.526, 9.381, 23.452], [6.926, 4.03, 19.894], [0.077, 4.025, 19.744], [10.074, 6.578, 20.167], [5.031, 0.132, 21.866], [10.278, 2.984, 23.874], [8.526, 9.38, 23.452], [6.774, 2.986, 23.876], [1.529, 2.657, 22.063], [1.528, 4.13, 23.452], [8.567, 0.432, 19.639], [3.278, 2.985, 23.876], [2.839, 0.684, 15.963], [5.252, 5.417, 19.715], [6.775, 1.547, 22.351], [7.002, 6.607, 20.034], [6.509, 7.83, 16.408], [8.529, 4.13, 23.451], [1.354, 9.97, 19.866], [1.837, 8.189, 19.074], [6.494, 2.569, 18.464], [10.277, 1.544, 22.35], [5.027, 5.381, 21.866], [2.668, 4.134, 19.604], [7.917, 10.141, 15.968], [1.238, 7.299, 14.14], [7.065, 7.594, 13.769], [2.804, 8.113, 13.114], [7.982, 9.492, 12.337], [6.054, 9.657, 17.231], [4.986, 1.462, 15.277], [5.948, 6.366, 15.033], [5.059, 2.503, 10.664], [8.77, 5.589, 18.074], [9.834, 10.335, 12.796], [2.506, 2.855, 13.026], [6.952, 4.025, 17.1], [6.138, 4.529, 14.338], [4.39, 9.062, 18.058], [8.051, 6.002, 15.583], [1.406, 0.554, 18.218], [8.36, 1.612, 17.987], [3.212, 9.717, 14.604], [0.236, 6.768, 12.529], [8.451, 8.282, 15.494], [1.513, 0.176, 13.435], [3.95, 0.749, 13.443]]}, "structure_after_r2SCAN": {"cell_angstrom": [10.5, 10.5, 29.0], "elements": "O O O O O Si Si O Si Si Si Si O O O O O O Si O O O Si O Si Si O Si Si O O O O O O Si O O O O Si O O O O Si Si Si O O O Si Si Si O O O O O O O Si O O O Si O O Si Si O O Hf O O O Hf Hf O O O O Hf O O Hf O O Hf O Hf O O O Hf O O O O O Hf Hf O O O O O O O Hf O O O O O O O Hf Hf Hf Hf O O O O O Hf O O Hf Hf O O Hf Hf O O Hf Hf O Hf Hf O O O Zr O O O Zr Sc Zr Sc O Zr O O O O O O O Zr O Zr O O", "tags": "00011101110100101100001110110011101000110001010010101100001001111000111112211211212111211122221112222112222221121112112221112222221211211211122111111111111111111111111", "positions_angstrom": [[0.65, 7.372, 8.574], [7.923, 1.244, 8.803], [8.606, 9.774, 5.79], [4.458, 6.353, 13.029], [3.837, 4.337, 10.929], [7.818, 6.821, 9.967], [7.054, 9.508, 6.232], [6.657, 7.501, 10.86], [7.889, 2.839, 9.125], [6.612, 8.467, 12.17], [3.577, 5.791, 7.164], [2.348, 1.32, 12.687], [9.646, 9.429, 8.097], [1.666, 3.479, 5.238], [9.052, 7.855, 10.071], [0.365, 2.667, 7.336], [1.783, 5.411, 13.395], [10.075, 4.251, 12.306], [6.63, 6.561, 6.968], [2.725, 1.775, 6.859], [2.504, 6.864, 6.565], [7.392, 6.573, 8.412], [1.348, 1.322, 16.596], [10.341, 0.92, 11.075], [8.04, 4.776, 16.439], [6.426, 0.661, 8.54], [5.518, 0.734, 9.868], [8.739, 4.102, 11.418], [10.016, 9.482, 6.529], [9.395, 3.806, 5.465], [9.062, 3.132, 10.19], [8.245, 5.492, 10.771], [8.984, 1.22, 13.707], [0.58, 0.2, 6.346], [1.723, 2.816, 17.195], [1.262, 1.297, 7.349], [8.175, 3.65, 7.778], [7.003, 2.709, 5.538], [6.481, 3.314, 9.774], [3.382, 6.983, 10.726], [0.353, 3.848, 6.189], [1.536, 0.612, 8.777], [5.041, 6.431, 7.256], [7.685, 3.477, 12.46], [3.737, 4.37, 6.419], [3.888, 7.573, 12.133], [5.783, 1.675, 5.848], [3.136, 2.977, 5.854], [5.111, 2.802, 12.598], [4.432, 2.27, 5.121], [2.095, 8.166, 15.653], [7.929, 3.869, 6.191], [2.952, 5.473, 10.206], [1.134, 0.35, 10.309], [6.676, 9.743, 7.805], [6.801, 7.912, 6.063], [5.627, 1.62, 7.482], [6.175, 0.134, 5.406], [4.976, 8.783, 12.167], [0.434, 5.36, 6.806], [0.163, 8.031, 6.112], [10.273, 8.502, 9.28], [0.764, 9.242, 10.349], [6.625, 1.335, 19.947], [4.797, 9.819, 15.18], [0.928, 6.899, 7.019], [2.892, 5.455, 8.596], [7.207, 5.324, 6.081], [6.461, 3.204, 13.414], [0.72, 5.333, 12.103], [1.419, 5.207, 10.678], [2.457, 0.925, 11.094], [8.565, 1.636, 15.627], [1.253, 0.052, 21.639], [9.998, 8.157, 23.649], [4.333, 6.115, 17.764], [2.868, 7.576, 17.476], [3.001, 1.468, 22.123], [3.788, 5.671, 15.347], [9.655, 9.235, 19.507], [6.502, 0.098, 23.594], [9.204, 7.955, 16.944], [9.999, 6.717, 22.126], [4.534, 3.638, 18.307], [3.723, 3.207, 15.262], [8.484, 4.762, 19.697], [4.749, 7.831, 21.836], [7.224, 9.313, 18.609], [1.272, 2.489, 19.25], [-0.025, 1.208, 15.837], [4.75, 9.304, 23.224], [8.261, 5.303, 21.64], [3.0, 0.099, 23.596], [8.247, 7.829, 21.838], [3.665, 4.31, 13.487], [2.542, 1.18, 20.011], [9.003, 3.623, 15.864], [6.496, 8.157, 23.652], [4.75, 2.582, 21.832], [6.501, 5.347, 23.595], [4.75, 4.054, 23.223], [3.248, 4.384, 16.935], [6.668, 2.119, 14.6], [10.003, 5.348, 23.599], [3.0, 5.349, 23.597], [3.001, 8.159, 23.65], [8.261, 0.051, 21.64], [1.252, 5.301, 21.64], [10.002, 0.097, 23.597], [8.486, 7.711, 18.716], [10.127, 1.262, 20.018], [8.25, 2.58, 21.837], [3.127, 6.459, 20.029], [5.387, 1.152, 17.038], [1.73, 5.758, 17.463], [1.249, 7.83, 21.839], [9.936, 8.636, 14.113], [1.283, 5.712, 19.465], [2.998, 6.719, 22.125], [6.498, 6.718, 22.126], [1.25, 9.304, 23.225], [6.664, 3.974, 19.691], [-0.204, 3.978, 19.512], [9.798, 6.524, 19.944], [4.755, 0.055, 21.639], [10.002, 2.907, 23.647], [8.25, 9.303, 23.225], [6.498, 2.908, 23.648], [1.253, 2.58, 21.835], [1.252, 4.053, 23.224], [8.299, 0.378, 19.427], [3.002, 2.908, 23.649], [2.634, 0.696, 15.881], [4.982, 5.349, 19.494], [6.499, 1.47, 22.124], [6.728, 6.542, 19.818], [6.292, 7.81, 16.248], [8.254, 4.053, 23.224], [1.083, 9.928, 19.637], [1.552, 8.153, 18.852], [6.232, 2.524, 18.26], [10.002, 1.466, 22.123], [4.751, 5.304, 21.638], [2.408, 4.082, 19.408], [7.675, 10.142, 15.8], [1.013, 7.338, 13.984], [6.837, 7.678, 13.612], [2.589, 8.206, 12.996], [7.754, 9.597, 12.195], [5.772, 9.613, 17.062], [4.751, 1.476, 15.126], [5.709, 6.391, 14.844], [4.93, 2.512, 10.549], [8.498, 5.569, 17.849], [9.633, 10.363, 12.64], [2.289, 2.897, 12.909], [6.696, 3.991, 16.893], [5.861, 4.547, 14.088], [4.122, 9.005, 17.891], [7.785, 5.976, 15.358], [1.085, 0.554, 18.016], [8.116, 1.604, 17.802], [2.957, 9.733, 14.523], [0.077, 6.806, 12.339], [8.209, 8.31, 15.286], [1.298, 0.227, 13.348], [3.726, 0.774, 13.393]]}, "run_times": ["melt and quench of 2 cells with the learned potential PET-MAD, 64 runs (167 atoms): 2,352 to 5,204 s each on 4 vCPUs (AMD EPYC, Intel Xeon).", "r²SCAN relaxation, 128 runs (167 atoms): 99 to 1,208 s each on 16 vCPUs (AMD EPYC, Intel Xeon).", "HSE06 single point, 4 runs (167 atoms): 460 to 646 s each on 16 vCPUs (AMD EPYC)."]}